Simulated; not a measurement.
{"formula": "CrCoAl12", "space_group": "Amm2", "property": "plasma frequency and Fermi velocity", "method": {"name": "r²SCAN", "program": "The DFT code and BoltzTraP2 26.3.1", "known_error": "In our tests on 28 metals, its plasma frequencies missed the measured ones by 13% in the median and were mostly too high, most of all in the magnets Fe and FeSn, at 1.7 and 2.6 times the measured."}, "notes": ["BoltzTraP2 interpolated the bands from 2932 irreducible k-points. The sums over the Fermi surface are at 300 K, without spin–orbit coupling. The plasma frequency is Drude's, unscreened. All electrons are taken to have one mean free path λ, which isn't calculated. Correlations that make electrons heavier are left out.", "These are the figures of the magnetic order that is given, and can change much with that order.", "The remaining notes are on the crystal's structure and ground state.", "r²SCAN puts the magnetic metals Cr, Fe and Co too low in energy beside many of their compounds, so one that has been made can seem unstable, most of all where that element is among its competing phases."], "caution": "The crystal's structure or ground state is in some doubt; see the notes after the results.", "values": {"plasma_frequency_eV": 2.71, "rms_fermi_velocity_1e5_m_per_s": 4.41, "resistivity_times_mean_free_path_1e-16_ohm_m2": 32.1, "lowest_plasma_frequency_eV": 2.04, "highest_plasma_frequency_eV": 3.66, "resistivity_times_mean_free_path_along_best_axis_1e-16_ohm_m2": 18.8, "resistivity_times_mean_free_path_along_worst_axis_1e-16_ohm_m2": 53.2}, "structure": {"cell": {"a": 8.711, "b": 7.475, "c": 6.448}, "sites": [["Cr", "2a", 0, 0, 0], ["Co", "2b", 0.5, 0, 0.0729], ["Al", "4c", 0.1505, 0, 0.6779], ["Al", "4c", 0.3479, 0, 0.3863], ["Al", "4d", 0, 0.1828, 0.3268], ["Al", "4e", 0.5, 0.1831, 0.7435], ["Al", "8f", 0.253, 0.1759, 0.0301]], "relaxed_in": "r²SCAN", "starting_structure": "a calculated one, made by putting other elements into a structure from the Materials Project or the Crystallography Open Database and relaxing it with the learned potential PET-OMat"}, "ground_state": {"method": "r²SCAN", "program": "dft", "energy_above_hull_meV_per_atom": 44, "magnetic_order": "antiferromagnetic", "kind_of_order_is_decided_in_this_method": false}, "notes_on_the_results": {"notes": ["The plasma frequency is 3.66 eV along c, 2.10 along b and 2.04 along a, with a root mean square of 2.71. On their own k-mesh, these sums have 0.22 states per eV and atom at the Fermi level.", "The resistivity times λ is 18.8 × 10⁻¹⁶ Ω m² along c, 46.6 along a and 53.2 along b, with a harmonic mean of 32.1.", "The remaining notes are on the crystal's structure and ground state.", "The magnetic order is undecided, since the lowest states are too close to rank with confidence. DFT often gives a metal weak moments that the real one lacks, so this one's may not be real."]}, "run_times": {"this_property": ["r²SCAN single point with band energies, 16 runs (28 atoms, 224 k-points, spin-polarised): from 63 s (bands at 63 k-points) to 5.5 min (bands at 488 k-points) on 16 vCPUs, summing to 35 min.", "BoltzTraP2, band interpolation and Boltzmann transport, 5 runs (28 atoms, 16 bands): from 3 s (63 irreducible k-points) to 49 s (2,932 irreducible k-points) on 4 vCPUs (AMD EPYC), summing to 68 s.", "Together these used 9.4 vCPU-hours."]}}